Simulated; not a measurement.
{"formula": "Ag5AsSe4Cl2", "space_group": "Amm2", "property": "electric field gradients and quadrupole couplings", "method": {"name": "r²SCAN+rVV10", "program": "dft", "known_error": "In our tests on 74 crystals, 83 quadrupole couplings of various elements lay typically 10% from the measured ones, and within 25% four times in five, though small ones can be far off."}, "notes": ["The gradients are for atoms at rest. Vzz is the tensor's principal value of largest size. A coupling is the size of eQVzz/h, for the isotope's tabulated quadrupole moment Q (Stone, IAEA, INDC(NDS)-0833, 2021). A site's number counts its element's sites in the structure's order.", "The remaining notes are on the crystal's structure and ground state.", "r²SCAN+rVV10 puts Cu's and Ag's filled d levels too high, so such a compound's gap is typically 0.6 to 1.1 eV too narrow, and can close."], "caution": "Some of these results are doubtful; see the notes after them.", "values": {"sites": {"Ag1": {"Vzz_1e21_V_per_m2": -1.3, "asymmetry": 0.67}, "Ag2": {"Vzz_1e21_V_per_m2": -6.38, "asymmetry": 0.65}, "As": {"Vzz_1e21_V_per_m2": 1.11, "asymmetry": 0.84, "isotope": "75As", "quadrupole_coupling_size_MHz": 8.32, "highest_NQR_line_MHz": 4.63}, "Se1": {"Vzz_1e21_V_per_m2": 42.3, "asymmetry": 0.11}, "Se2": {"Vzz_1e21_V_per_m2": 44.8, "asymmetry": 0.04}, "Cl": {"Vzz_1e21_V_per_m2": -5.78, "asymmetry": 0.13, "Vzz_axis": "at 74° to its shortest bond (to Ag)", "isotope": "35Cl", "quadrupole_coupling_size_MHz": 11.4, "highest_NQR_line_MHz": 5.73}}}, "structure": {"cell": {"a": 7.764, "b": 11.82, "c": 6.137}, "sites": [["Ag", "2a", 0, 0, 0], ["Ag", "8f", 0.2657, 0.2031, 0.5324], ["As", "2b", 0.5, 0, 0.9253], ["Se", "4c", 0.2487, 0, 0.7127], ["Se", "4e", 0.5, 0.1567, 0.1656], ["Cl", "4d", 0, 0.171, 0.2712]], "relaxed_in": "r²SCAN+rVV10", "starting_structure": "a calculated one, made by putting other elements into a structure from the Materials Project or the Crystallography Open Database and relaxing it with the learned potential PET-OMat"}, "ground_state": {"method": "r²SCAN+rVV10", "program": "dft", "energy_above_hull_meV_per_atom": 11, "magnetic_order": "none"}, "notes_on_the_results": {"notes": ["Among the atoms of Cl, Vzz lies along 2 different directions.", "By Löwdin's projections, Cl's p orbital along the axis of Vzz holds 1.92 electrons, and the two across it 1.85 each on average. These counts move charge from anions to cations, so they compare only between sites with like neighbours, and to about 0.03 electron. In our tests an imbalance of under 0.2 electron followed the gradient poorly.", "Where the asymmetry is near 1, Vzz's sign and axis say little."]}, "run_times": {"this_property": ["r²SCAN+rVV10 single point with electric field gradients (12 atoms, 144 k-points): 69 s on 4 vCPUs (Intel Xeon).", "r²SCAN+rVV10 single point (12 atoms, 144 k-points): 2.0 min on 4 vCPUs (Intel Xeon).", "Together these used 12 vCPU-minutes."]}}